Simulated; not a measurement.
{"material": "Co(0001) on HfO₂(110) (polar orthorhombic hafnia structure)", "family": "metal films on oxides and halides", "design": {"metal": "Co(0001)", "substrate": "o-HfO2(110)"}, "interface": "Co(0001) on HfO₂(110) (polar orthorhombic hafnia structure)", "metal_structure": "hcp", "model": "A clean film on a clean face, at 0 K. It is strained to a common cell with at least six of its atoms to a layer, and never to a smaller one or a multiple of that, even where the two lattices match, so it usually meets the face at many different sites. The work of adhesion is the work to part them, or twice the metal's surface energy if that is less. The contact angle follows from it by the Young–Dupré equation.", "method": "r²SCAN+rVV10 with PAW at 450 eV, in the DFT code. The learned potential PET-MAD searched for the face's reconstruction and the film's placing, and DFT relaxed the lowest that it found, with the ceramic's lower half held and the film's outer layers rigid. There is no dipole correction. Each material's crystal and surface energy, and an insulator's band edges, were calculated once beforehand, and aren't among this design's timed runs.", "check_against_measurements": {"summary": "The work of adhesion was compared with published wetting, mostly read at second hand (Harding 1970, Ogino 1973, Li 1992, Gladkikh 2015, and others). Nearly all is of liquid drops, whose works were divided by 0.78, the median ratio of the liquids' measured tensions to the calculated surface energies. On 46 pairs, changes were 0.73 J/m² off, against 0.84 for predicting none, but changes of substrate alone were no better than predicting none, and Fe, Co and Ni on silica came out about 1 J/m² too low. So the least change is supported only for a change of metal. A single contact angle, fitted to all pairs, does better, at 0.60. Pairs that reacted in the laboratory were left out, though some are allowed here, such as Ti on MgO. The angle was not scored, and the height and the barrier are unchecked. Three pairs that were found later, on Y₂O₃ and BaTiO₃, were missed by 0.4 to 0.6 J/m², and leave those figures nearly as they are. Only 16 of the listed crystals were compared, so the rest are unchecked, as are films of Sb, Bi and compounds.", "properties": {"work of adhesion": {"bar": "missed, with an error in a change of 0.73 J/m² where at most 0.45 was allowed, and 73% of signs right where 80% were needed", "least_change_taken_as_resolved": "0.8 J/m²"}}, "failed": {"a work of adhesion's change between two substrates": "an error in a change of 0.68 J/m², against a bar of 0.45 and 0.60 for predicting no change"}}, "warnings": ["The pair was screened for reactions by a potential with no spin, which can miss this metal's."], "work_of_adhesion_J_per_m2": 1.75, "work_to_part_J_per_m2": 1.75, "work_to_part_before_sides_relax_J_per_m2": 2.36, "work_to_part_by_PET_MAD_J_per_m2": 1.83, "given_back_as_sides_relax_J_per_m2": {"film": 0.25, "ceramic": 0.36}, "contact_angle_degrees": 108, "metal_surface_energy_J_per_m2": 2.55, "ceramic_surface_energy_mean_of_both_faces_J_per_m2": 2.02, "first_layer_above_highest_ceramic_atom_angstrom": 1.91, "first_layer_to_nearest_ceramic_atom": {"Co–O": {"least_angstrom": 1.89, "mean_angstrom": 2.58, "film_atoms": 14, "film_atoms_near_the_least": 7, "near_means_within_angstrom": 0.35}, "Co–Hf": {"least_angstrom": 2.6, "mean_angstrom": 3.04, "film_atoms": 14, "film_atoms_near_the_least": 6, "near_means_within_angstrom": 0.35}}, "in_the_top_angstrom_of_a_cell_of_the_bare_face": "4 O and 2 Hf", "area_angstrom2": 73.1, "film_principal_strains": [0.0477, -0.0521], "angle_as_laid_between_film_shortest_in_plane_bond_and_face_shortest_repeat_degrees": 0.0, "k_mesh": [5, 2, 1], "electron_barrier_with_HSE06_edges_eV": 2.85, "ceramic_HSE06_gap_on_its_mesh_eV": 6.14, "barrier_range_over_the_middle_atoms_eV": 0.48, "barrier_definition": "The bulk's HSE06 conduction edge, lined up on the electrostatic potential at the slab's middle atoms, less the slab's r²SCAN+rVV10 Fermi level. The range is the span of those atoms' line-ups. That span is between single sites of a thin, relaxed slab, and isn't the mean's error. In 173 test designs the innermost atoms alone moved the mean by at most about 0.25 eV.", "bulk_HSE06_and_r2SCAN_edges_seconds_on_16_CPUs": 103, "crystals": ["HfO₂ is indexed in Pca21, with a = 5.230 Å, b = 5.018 Å, c = 5.045 Å, as DFT relaxed it. It started from the Materials Project's entry mp-685097, which PET-MAD relaxed first."], "structure_relaxed_by_PET_MAD": {"cell_angstrom": [[0.0, 5.045, 0.0], [-14.496, 0.0, 0.0], [0.0, 0.0, 28.24]], "elements": ["O", "O", "O", "O", "O", "O", "Hf", "Hf", "Hf", "Hf", "O", "O", "O", "O", "Hf", "Hf", "Hf", "Hf", "O", "O", "O", "O", "O", "O", "O", "O", "O", "O", "O", "O", "Hf", "Hf", "Hf", "Hf", "O", "O", "O", "O", "Hf", "Hf", "Hf", "Hf", "O", "O", "O", "O", "O", "O", "O", "O", "O", "O", "O", "O", "Hf", "Hf", "Hf", "Hf", "O", "O", "O", "O", "Hf", "Hf", "Hf", "Hf", "O", "O", "O", "O", "O", "O", "Co", "Co", "Co", "Co", "Co", "Co", "Co", "Co", "Co", "Co", "Co", "Co", "Co", "Co", "Co", "Co", "Co", "Co", "Co", "Co", "Co", "Co", "Co", "Co", "Co", "Co", "Co", "Co", "Co", "Co", "Co", "Co", "Co", "Co", "Co", "Co", "Co", "Co", "Co", "Co", "Co", "Co", "Co", "Co", "Co", "Co", "Co", "Co", "Co", "Co", "Co", "Co", "Co", "Co", "Co", "Co"], "positions_angstrom": [[-2.454, 1.201, 5.5], [-9.702, 1.201, 5.5], [-6.848, 3.395, 5.515], [-14.096, 3.395, 5.515], [-2.361, 3.814, 5.672], [-9.609, 3.814, 5.672], [-4.039, 0.007, 5.947], [-11.287, 0.007, 5.947], [-0.706, 4.972, 5.973], [-7.954, 4.972, 5.973], [-5.944, 0.827, 6.04], [-13.192, 0.827, 6.04], [-4.441, 3.233, 6.796], [-11.689, 3.233, 6.796], [-2.484, 2.509, 7.228], [-9.733, 2.509, 7.228], [-6.286, 2.542, 7.247], [-13.534, 2.542, 7.247], [-0.796, 1.267, 7.596], [-8.044, 1.267, 7.596], [-3.631, 0.718, 7.706], [-10.879, 0.718, 7.706], [-0.757, 3.81, 7.702], [-8.005, 3.81, 7.702], [-5.897, 1.255, 9.059], [-13.146, 1.255, 9.059], [-3.083, 3.217, 9.101], [-10.331, 3.217, 9.101], [-5.81, 3.787, 9.154], [-13.059, 3.787, 9.154], [-0.362, 0.016, 9.394], [-7.61, 0.016, 9.394], [-4.152, 5.023, 9.566], [-11.4, 5.023, 9.566], [-2.184, 0.693, 9.977], [-9.432, 0.693, 9.977], [-0.67, 3.224, 10.425], [-7.939, 3.236, 10.445], [-5.981, 2.513, 10.837], [-13.236, 2.515, 10.858], [-2.489, 2.528, 10.982], [-9.738, 2.499, 11.019], [-4.318, 1.259, 11.229], [-11.569, 1.249, 11.252], [-7.075, 0.725, 11.296], [-14.285, 0.722, 11.305], [-4.218, 3.772, 11.302], [-11.442, 3.775, 11.352], [-2.135, 1.289, 12.692], [-9.46, 1.234, 12.805], [-6.515, 3.204, 12.702], [-13.75, 3.279, 12.741], [-2.033, 3.806, 12.742], [-9.294, 3.759, 12.841], [-3.821, -0.006, 12.981], [-11.107, -0.053, 13.049], [-0.38, 5.048, 13.136], [-7.586, 4.97, 13.102], [-5.639, 0.642, 13.594], [-12.879, 0.703, 13.693], [-4.159, 3.242, 14.057], [-11.387, 3.254, 14.233], [-2.242, 2.515, 14.462], [-9.414, 2.471, 14.573], [-5.96, 2.418, 14.567], [-13.303, 2.509, 14.62], [-0.568, 1.305, 14.775], [-7.743, 1.19, 14.756], [-3.201, 0.674, 14.849], [-10.446, 0.689, 15.156], [-0.541, 3.787, 14.891], [-7.619, 3.666, 14.878], [-11.438, 6.269, 16.728], [-23.989, 4.96, 16.783], [-15.448, 6.484, 16.761], [-13.446, 5.11, 16.956], [-11.448, 3.692, 16.895], [-23.882, 7.435, 17.124], [-19.714, 6.928, 17.062], [-17.731, 5.576, 16.699], [-15.496, 3.979, 16.755], [-13.444, 7.645, 17.125], [-21.896, 6.115, 16.706], [-19.691, 4.345, 16.965], [-17.703, 8.05, 16.949], [-21.922, 8.699, 16.759], [-12.805, 6.357, 18.827], [-10.773, 5.025, 18.792], [-16.957, 6.741, 18.723], [-14.922, 5.355, 18.783], [-12.849, 3.951, 18.863], [-10.848, 7.566, 18.837], [-21.235, 7.295, 18.745], [-18.993, 5.652, 18.822], [-16.973, 4.288, 18.713], [-14.983, 7.897, 18.809], [-23.18, 6.053, 18.816], [-21.151, 4.782, 18.732], [-19.077, 8.247, 18.873], [-23.221, 8.733, 18.806], [-11.457, 6.306, 20.736], [-23.883, 4.864, 20.736], [-15.599, 6.666, 20.736], [-13.528, 5.224, 20.736], [-11.457, 3.783, 20.736], [-23.883, 7.386, 20.736], [-19.741, 7.026, 20.736], [-17.67, 5.585, 20.736], [-15.599, 4.143, 20.736], [-13.528, 7.747, 20.736], [-21.812, 5.945, 20.736], [-19.741, 4.504, 20.736], [-17.67, 8.107, 20.736], [-21.812, 8.468, 20.736], [-12.838, 6.426, 22.74], [-10.767, 4.984, 22.74], [-16.98, 6.786, 22.74], [-14.909, 5.345, 22.74], [-12.838, 3.903, 22.74], [-10.767, 7.507, 22.74], [-21.121, 7.146, 22.74], [-19.05, 5.705, 22.74], [-16.98, 4.264, 22.74], [-14.909, 7.867, 22.74], [-23.192, 6.065, 22.74], [-21.121, 4.624, 22.74], [-19.05, 8.227, 22.74], [-23.192, 8.588, 22.74]]}, "structure_relaxed_by_DFT": {"cell_angstrom": [[0.0, 5.045, 0.0], [-14.496, 0.0, 0.0], [0.0, 0.0, 28.24]], "elements": ["O", "O", "O", "O", "O", "O", "Hf", "Hf", "Hf", "Hf", "O", "O", "O", "O", "Hf", "Hf", "Hf", "Hf", "O", "O", "O", "O", "O", "O", "O", "O", "O", "O", "O", "O", "Hf", "Hf", "Hf", "Hf", "O", "O", "O", "O", "Hf", "Hf", "Hf", "Hf", "O", "O", "O", "O", "O", "O", "O", "O", "O", "O", "O", "O", "Hf", "Hf", "Hf", "Hf", "O", "O", "O", "O", "Hf", "Hf", "Hf", "Hf", "O", "O", "O", "O", "O", "O", "Co", "Co", "Co", "Co", "Co", "Co", "Co", "Co", "Co", "Co", "Co", "Co", "Co", "Co", "Co", "Co", "Co", "Co", "Co", "Co", "Co", "Co", "Co", "Co", "Co", "Co", "Co", "Co", "Co", "Co", "Co", "Co", "Co", "Co", "Co", "Co", "Co", "Co", "Co", "Co", "Co", "Co", "Co", "Co", "Co", "Co", "Co", "Co", "Co", "Co", "Co", "Co", "Co", "Co", "Co", "Co"], "positions_angstrom": [[-2.454, 1.201, 5.5], [-9.702, 1.201, 5.5], [-6.848, 3.395, 5.515], [-14.096, 3.395, 5.515], [-2.361, 3.814, 5.672], [-9.609, 3.814, 5.672], [-4.039, 0.007, 5.947], [-11.287, 0.007, 5.947], [-0.706, 4.972, 5.973], [-7.954, 4.972, 5.973], [-5.944, 0.827, 6.04], [-13.192, 0.827, 6.04], [-4.441, 3.233, 6.796], [-11.689, 3.233, 6.796], [-2.484, 2.509, 7.228], [-9.733, 2.509, 7.228], [-6.286, 2.542, 7.247], [-13.534, 2.542, 7.247], [-0.796, 1.267, 7.596], [-8.044, 1.267, 7.596], [-3.631, 0.718, 7.706], [-10.879, 0.718, 7.706], [-0.757, 3.81, 7.702], [-8.005, 3.81, 7.702], [-5.897, 1.255, 9.059], [-13.146, 1.255, 9.059], [-3.083, 3.217, 9.101], [-10.331, 3.217, 9.101], [-5.81, 3.787, 9.154], [-13.059, 3.787, 9.154], [-0.362, 0.016, 9.394], [-7.61, 0.016, 9.394], [-4.152, 5.023, 9.566], [-11.4, 5.023, 9.566], [-2.184, 0.693, 9.977], [-9.432, 0.693, 9.977], [-0.668, 3.21, 10.4], [-7.936, 3.218, 10.42], [-5.983, 2.51, 10.835], [-13.226, 2.517, 10.858], [-2.486, 2.536, 10.979], [-9.743, 2.507, 11.022], [-4.316, 1.261, 11.221], [-11.571, 1.254, 11.24], [-7.045, 0.697, 11.284], [-14.271, 0.709, 11.286], [-4.219, 3.771, 11.298], [-11.442, 3.778, 11.341], [-2.124, 1.292, 12.659], [-9.429, 1.228, 12.745], [-6.505, 3.19, 12.687], [-13.742, 3.274, 12.72], [-2.026, 3.809, 12.715], [-9.286, 3.743, 12.822], [-3.819, -0.003, 12.98], [-11.097, -0.042, 13.076], [-0.372, 5.058, 13.131], [-7.596, 4.965, 13.106], [-5.631, 0.626, 13.597], [-12.884, 0.705, 13.682], [-4.144, 3.238, 14.072], [-11.386, 3.233, 14.209], [-2.212, 2.522, 14.412], [-9.404, 2.446, 14.529], [-5.967, 2.415, 14.529], [-13.316, 2.517, 14.593], [-0.558, 1.324, 14.729], [-7.742, 1.187, 14.72], [-3.179, 0.69, 14.815], [-10.423, 0.659, 15.032], [-0.532, 3.806, 14.863], [-7.619, 3.662, 14.865], [-11.404, 6.288, 16.737], [-23.93, 4.984, 16.831], [-15.463, 6.573, 16.89], [-13.414, 5.148, 17.095], [-11.434, 3.736, 16.915], [-23.908, 7.539, 17.192], [-19.747, 6.994, 17.11], [-17.682, 5.628, 16.699], [-15.494, 4.013, 16.825], [-13.384, 7.655, 17.194], [-21.854, 6.09, 16.792], [-19.69, 4.467, 17.066], [-17.685, 8.115, 17.04], [-21.868, 8.614, 16.84], [-12.85, 6.461, 19.037], [-10.806, 5.099, 18.814], [-16.992, 6.85, 18.864], [-14.948, 5.418, 18.895], [-12.867, 3.99, 19.029], [-10.858, 7.618, 18.967], [-21.212, 7.355, 18.895], [-19.032, 5.811, 19.001], [-16.997, 4.384, 18.85], [-14.976, 7.964, 18.928], [-23.227, 6.182, 18.942], [-21.154, 4.835, 18.85], [-19.082, 8.347, 19.028], [-23.22, 8.786, 18.972], [-11.438, 6.285, 20.982], [-23.863, 4.844, 20.982], [-15.579, 6.646, 20.982], [-13.508, 5.204, 20.982], [-11.438, 3.763, 20.982], [-23.863, 7.366, 20.982], [-19.721, 7.006, 20.982], [-17.65, 5.565, 20.982], [-15.579, 4.123, 20.982], [-13.508, 7.727, 20.982], [-21.792, 5.925, 20.982], [-19.721, 4.484, 20.982], [-17.65, 8.087, 20.982], [-21.792, 8.448, 20.982], [-12.818, 6.406, 22.986], [-10.747, 4.964, 22.986], [-16.96, 6.766, 22.986], [-14.889, 5.324, 22.986], [-12.818, 3.883, 22.986], [-10.747, 7.487, 22.986], [-21.102, 7.126, 22.986], [-19.031, 5.685, 22.986], [-16.96, 4.243, 22.986], [-14.889, 7.847, 22.986], [-23.173, 6.045, 22.986], [-21.102, 4.604, 22.986], [-19.031, 8.207, 22.986], [-23.173, 8.568, 22.986]]}, "run_times": ["search of a film's placings with PET-MAD (128 atoms): 111 s on 16 vCPUs (AMD EPYC).", "r²SCAN+rVV10 relaxation of a slab (128 atoms): 1,179 s on 60 vCPUs (AMD EPYC).", "r²SCAN+rVV10 relaxation of a slab, 4 runs (56 to 72 atoms): 70 to 1,490 s each on 16 vCPUs (AMD EPYC, Intel Xeon).", "r²SCAN+rVV10 levels of a slab (128 atoms): 156 s on 60 vCPUs (AMD EPYC)."]}